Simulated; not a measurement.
{"property": "binding of a point defect to a dislocation", "host": "Si", "host_structure": "diamond-cubic", "dislocation": "Lomer edge dislocation", "burgers_vector": "1/2⟨110⟩, 3.85 Å long", "line": "⟨110⟩", "glide_plane": "{001}", "form": "5/7 ring (rings as seen along the line)", "defect": "interstitial Cu", "series": ["Interstitials at the Lomer edge dislocation in Si, by defect", "Interstitial Cu at the dislocations of Si, by dislocation", "Interstitial Cu at the Lomer edge dislocation in diamond-cubic elements, by host"], "definition": "The defect's energy in the perfect crystal less that at its best place found at the core, each over the same cell without it, so that a positive value means attraction. The defect is defined by the atoms added and removed, and may take any shape. The main value has the Fermi level at the middle of each method's own gap, and on each side the charge that HSE06 makes stable there, among those found. The cores' own bands keep their filling.", "cell": "A periodic cell of 560 atoms, 15.4 Å long along the line, has two straight dislocations of opposite sign. Each lies 19 Å from the nearest other, and the cell was strained to cancel its mean stress, except along the line. One dislocation takes the defect.", "method": "Plane-wave PAW DFT in our DFT code, at 0 K, with no vibrations or spin–orbit coupling. Every run has a cutoff of 330 eV (the middle of its fade, and below the program's default for many elements) and Gaussian smearing of 0.01 eV. r²SCAN relaxed the structures, at its own lattice. The values in HSE06 and a dielectric-dependent r²SCAN hybrid (8.5% exact exchange, which is 1/ε∞ in r²SCAN) are single points on those. Each supercell's energy follows our DFT code's search for lower electronic states, magnetic ones included. The reference is a perfect supercell of 576 atoms with the same length along the line. Forces are under 0.02 eV/Å, at the k-point (¼, ¼, ¼). Charged cells have Kumagai and Oba's correction, with r²SCAN's static permittivity (a mean of 11.7), and the two cells are aligned by the potential at the atoms farthest from the cores. A charge counts only where our own test finds its carriers bound to the defect, and not spread through the cell or along a core. A carrier that only a hybrid's own relaxation would trap is missed.", "search": "At the core the learned potential PET-MAD made 96 relaxations, from unlike hollows and other places and from random leaps. At each charge of the main search another learned potential relaxed 76 starts. In 168 more in all, the interstitial had changed places with a near atom. DFT relaxed 23 structures: the lowest of those, and at other charges its own lowest. The perfect crystal was searched likewise, with 7 in DFT.", "known_errors": "This kind of calculation missed its small check against measurements. In Si, r²SCAN binds neutral O 44% and neutral B 90% more strongly than measured, and neutral Au 53% more weakly, though measurements average over sites. A weaker check of sites, mostly against images of nitride alloys, passed with 9 of 10: in eight cases in GaN, AlN and diamond (four from one experiment) r²SCAN puts the solute on the observed side of the core, as its size alone would, and in GaN it picks the dislocation that gathers more Al, but not the one that gathers more Mg. Binding energies in other hosts, and the charge levels, are unchecked. In 15 repeats, a cell with 1.8 times the atoms changed r²SCAN's binding by 0.025 eV (3%) on average, and by up to 0.08 eV (20%) for a charged dopant in GaAs. In 5, a longer line changed it by 0.016 eV (1%) on average. In 29 random cases, two searches from different seeds, one twice as wide and neither with exchanges of atoms, gave main values within 0.05 eV in 25. For a vacancy and an interstitial in SiC they differed by 0.6 and 0.7 eV (19 and 66%). In 6 cases the energy at some charge differed by over 0.1 eV, so the other charges and the levels are less sure. On 67 bindings in 14 semiconductors, r²SCAN in VASP differed by 0.024 eV (2%) on average, and at most by 0.18 eV (43%), for Cu in InP. That leaves out five in which VASP ended in another spin state, and those in which it gave no value. In 58 tests of r²SCAN, PBEsol and RPBE on small cells, these settings gave forces within 0.5% of those at 600 eV with the default cores.", "doubts": ["Some of these results are doubtful; see the notes after them."], "charge": {"at_the_core": 1, "in_the_perfect_crystal": 1}, "binding_energy_eV": {"dielectric-dependent r²SCAN hybrid": 0.28}, "by_charge": {"+3": {"r²SCAN at the core": "leaves holes in a band", "r²SCAN in the perfect crystal": "leaves holes in a band"}, "+1": {"r²SCAN at the core": "6 Si at 2.40–2.59 Å, 0.0 μB", "r²SCAN in the perfect crystal": "10 Si at 2.42–2.75 Å, 0.0 μB"}, "0": {"r²SCAN at the core": "7 Si at 2.36–2.60 Å, 1.0 μB", "r²SCAN in the perfect crystal": "10 Si at 2.42–2.74 Å, 1.0 μB"}, "−1": {"r²SCAN at the core": "7 Si at 2.35–2.60 Å, 0.0 μB", "r²SCAN in the perfect crystal": "10 Si at 2.41–2.75 Å, 0.0 μB", "binding_eV": {"r²SCAN": 0.87}}, "−3": {"r²SCAN at the core": "leaves electrons in a band", "r²SCAN in the perfect crystal": "not calculated"}}, "charge_levels": {"about": "Transitions between the charges that count, in eV above the perfect crystal's valence edge, so with no shallow, hydrogen-like ones. HSE06 has only the charges that r²SCAN makes stable in or near its gap, at the core or in the crystal. The core's are given only within the window in which the clean core stays neutral, as judged by the clean array's bands and by opening a bond to trap two carriers.", "r²SCAN": {"crystal's_gap": 0.77, "in_the_perfect_crystal": {"+1/0": 0.66}, "window": [0.21]}, "HSE06": {"crystal's_gap": 1.15, "in_the_perfect_crystal": {"+1/0": 1.05}, "window": [0.23, 0.93], "at_the_core": {"+1/0": 0.73, "0/−1": 0.87}}}, "by_place": {"about": "r²SCAN's binding at each unlike place that it relaxed, with the charge +1 there and in the perfect crystal. ", "columns": ["x from the core's middle (Å)", "y", "the clean site's volume (% over the crystal's)", "nearest atoms", "binding (eV)"], "rows": [[-1.0, -2.3, 12.8, "6 Si at 2.40–2.59 Å"], [-0.5, -0.9, 8.6, "5 Si at 2.37–2.85 Å"], [4.2, -0.8, 5.2, "7 Si at 2.41–2.58 Å", 0.19], [-3.3, 0.6, 0.9, "9 Si at 2.42–3.00 Å", 0.16], [2.0, -4.0, 9.9, "6 Si at 2.38–2.48 Å", 0.14]]}, "structures_in_r²SCAN": {"about": "Of the main states. Atoms are given in Å from the guest, with z along the line, and at the core y normal to {001}. The crystal's nearest neighbours are 2.36 Å apart. An interstitial's clean site is the six nearest atoms of the clean cell. A Löwdin charge depends on its basis, and suits only a comparison of the two places.", "clean_core": {"period_ang": 3.85, "in_7.70_ang_of_line": {"rings_of_3_4_5_or_7_atoms": {"5": 4, "7": 4}, "atoms_without_their_four_usual_neighbours": {}}, "shortest_and_longest_bonds_ang": {"Si–Si": [2.27, 2.56]}, "least_and_greatest_bond_angle_deg": [96, 129]}, "at_the_core": {"ang_from_the_core's_middle": 2.5, "side": "away from the extra half-plane (stretched)", "clean_site's_Voronoi_volume_percent_over_the_crystal's": 12.8, "electron's_potential_energy_at_the_clean_site_over_the_far_atoms'_eV": -0.47, "nearest_atoms": "6 Si at 2.40–2.59 Å", "host_atoms_that_moved_over_0.3_bonds": 0, "Lowdin_charge_e": 0.8, "moment_added_to_the_cell_muB": 0.0, "charge_correction_eV": 0.06, "atoms": ["Cu 0.00 0.00 0.00", "Si 1.19 -0.82 1.92", "Si 1.19 -0.82 -1.92", "Si -1.40 0.51 -1.92", "Si -1.40 0.51 1.91", "Si 1.10 -2.32 0.00", "Si -1.76 1.90 0.00", "Si -0.19 3.59 0.00", "Si -0.94 -3.70 0.00", "Si -3.02 -2.40 0.00", "Si -3.20 -1.01 -1.93", "Si -3.21 -1.01 1.92", "Si 3.37 0.45 -1.93", "Si 3.37 0.45 1.92", "Si 3.71 1.80 0.00", "Si 2.21 3.56 0.00"]}, "in_the_perfect_crystal": {"nearest_atoms": "10 Si at 2.42–2.75 Å", "host_atoms_that_moved_over_0.3_bonds": 0, "moment_added_to_the_cell_muB": 0.0, "charge_correction_eV": 0.06, "atoms": ["Cu 0.00 0.00 0.00", "Si -2.29 -0.81 0.00", "Si 1.15 -0.81 1.98", "Si 1.15 -0.81 -1.98", "Si 0.01 2.43 0.00", "Si -2.23 1.58 0.00", "Si -1.11 -1.58 -1.94", "Si -1.12 -1.58 1.94", "Si 1.13 1.58 -1.94", "Si 1.13 1.59 1.94", "Si 2.24 -1.58 0.00"]}}, "notes_on_the_results": {"doubts": ["So whatever happens over about 5 Å from a core may owe more to the cell than to a lone dislocation."]}, "run_times": ["r²SCAN relaxation of the host alone in the dipole's cell, with a search for lower electronic states, in our DFT code (560 atoms): 302 s on 32 vCPUs (AMD EPYC).", "a search of a defect's sites and shapes, with the learned potential PET-MAD, 2 runs (560 to 576 atoms): 319 to 321 s each on 16 vCPUs (Intel Xeon).", "r²SCAN relaxation of the defect in the dipole's cell, with a search for lower electronic states, in our DFT code, 23 runs (561 atoms): 442 to 1,233 s each on 32 vCPUs (AMD EPYC).", "relaxations with a learned potential, and not DFT, 16 runs (561 to 577 atoms): 5 to 22 s each on one shared H100.", "HSE06 single point of the defect in the dipole's cell, with a search for lower electronic states, in our DFT code (561 atoms): 54 s on one H200.", "HSE06 single point of the host alone in the dipole's cell, with a search for lower electronic states, in our DFT code (560 atoms): 49 s on one H100.", "HSE06 single point of the defect in the dipole's cell, with a search for lower electronic states, in our DFT code, 2 runs (561 atoms): 57 to 64 s each on one H100.", "r²SCAN relaxation of carriers that the clean core traps, in the dipole's cell, with a search for lower electronic states, in our DFT code, 2 runs (560 atoms): 529 to 591 s each on 32 vCPUs (AMD EPYC).", "dielectric-dependent r²SCAN hybrid single point of the defect in the dipole's cell, with a search for lower electronic states, in our DFT code (561 atoms): 70 s on one H100.", "dielectric-dependent r²SCAN hybrid single point of the host alone in the dipole's cell, with a search for lower electronic states, in our DFT code (560 atoms): 56 s on one H200.", "r²SCAN relaxation of the host alone in the perfect supercell, with a search for lower electronic states, in our DFT code (576 atoms): 321 s on 32 vCPUs (AMD EPYC).", "r²SCAN relaxation of the defect in the perfect supercell, with a search for lower electronic states, in our DFT code, 7 runs (577 atoms): 444 to 915 s each on 32 vCPUs (AMD EPYC).", "HSE06 single point of the defect in the perfect supercell, with a search for lower electronic states, in our DFT code, 2 runs (577 atoms): 55 to 62 s each on one H200.", "HSE06 single point of the host alone in the perfect supercell, with a search for lower electronic states, in our DFT code (576 atoms): 47 s on one H100.", "HSE06 single point of the defect in the perfect supercell, with a search for lower electronic states, in our DFT code (577 atoms): 107 s on one H100.", "dielectric-dependent r²SCAN hybrid single point of the defect in the perfect supercell, with a search for lower electronic states, in our DFT code (577 atoms): 69 s on one H200.", "dielectric-dependent r²SCAN hybrid single point of the host alone in the perfect supercell, with a search for lower electronic states, in our DFT code (576 atoms): 56 s on one H200."]}